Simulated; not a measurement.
{"formula": "YMg5Pt", "space_group": "Cmcm", "property": "optical response and colour of a metal", "method": {"name": "r²SCAN", "program": "dft", "known_error": "In our tests on 21 metals, its reflectance near 633 nm missed the measured one by 4 percentage points in the median, but by 19 to 28 in copper, TiN and AuAl₂, and in an earlier test by 38 in VN."}, "notes": ["The spectrum is that of independent particles, without local fields or spin–orbit coupling. The free electrons' damping isn't calculated, but taken as 0.1 eV. The transitions between bands are smeared by 0.1 eV, and their lifetimes, which would smooth peaks and dips, are left out.", "A reflectance is a flat surface's at normal incidence, and the colour is that of its mirror reflection in daylight. They and ε are means over polarisations. The film is free-standing and has that mean ε, and the sunlight is AM1.5G. The sphere is far smaller than the wavelength, and a value for a range is a mean over photon energy.", "The lowest plasmon is taken as the first energy at which ε₁ rises through zero with an ε₂ under 2, or under 5 if that zero is sharp. The strongest peak of energy loss can lie far higher. Over 8 eV ε₁ often grazes zero, so the plasmon can be many eV wide, and another zero could have counted. Its energy hasn't been tested against measurement."], "values": {"unscreened_plasma_energy_of_free_electrons_eV": 4.25, "least_unscreened_plasma_energy_over_polarisations_eV": 3.17, "polarisation_of_plasmon_and_onset": "along a", "lowest_plasmon_eV": 11.49, "interband_onset_eV": null, "reflectance_percent": {"450 nm": 68, "550 nm": 71, "633 nm": 72, "650 nm": 73}, "permittivity_at_633_nm": {"ε1": -15, "ε2": 16}, "interband_ε2": {"0.5 eV": 93, "0.75 eV": 84, "1 eV": 59, "1.25 eV": 39, "1.5 eV": 26, "2 eV": 15, "3 eV": 6.6, "5 eV": 3.3}, "plasmonic_quality_−ε1/ε2_at_633_nm": 0.94, "colour_CIELAB": {"L*": 88, "a*": 0, "b*": 2, "C*": 2}, "sunlight_absorbed_by_an_opaque_piece_percent": 26, "daylight_through_a_10_nm_film_percent": 26, "width_of_hyperbolic_range_eV": 0.0, "absorption_of_a_small_sphere_in_water_um2_per_um3": {"400 to 700 nm": 17, "700 to 1350 nm": 3.1}, "mean_interband_ε2_from_800_to_2500_nm": 59}, "structure": {"cell": {"a": 4.418, "b": 10.046, "c": 13.84}, "sites": [["Y", "4c", 0, 0.1125, 0.25], ["Mg", "4a", 0, 0, 0], ["Mg", "8f", 0, 0.2954, 0.5749], ["Mg", "8f", 0, 0.4024, 0.1415], ["Pt", "4c", 0, 0.8216, 0.25]], "relaxed_in": "r²SCAN", "starting_structure": "a guess, made by putting other elements into another crystal's structure, and relaxing or resizing it with learned potentials"}, "ground_state": {"method": "r²SCAN", "program": "dft", "energy_above_hull_meV_per_atom": 3, "magnetic_order": "none"}, "notes_on_the_results": {"notes": ["The free electrons' plasma energy is 4.25 eV (5.5 along a, 3.2 along b and 3.8 along c). The plasmon is given for light polarised along a, where the crystal conducts best. With the transitions between bands, the lowest plasmon lies at 11.49 eV, where that polarisation's ε₁ rises through zero and ε₂, with the free electrons' part, is 0.54.", "For light polarised along a, the ε₂ of the transitions between bands is already over 1 at 0.3 eV, the lowest energy that is looked at, so no onset is given. A clear window, in which it stays under 1 just above the plasmon, is looked for only where the plasmon lies under 5 eV.", "At 633 nm, depending on the polarisation, it reflects 73% along a, 75% along b and 69% along c, a contrast of 7 points by the unrounded values.", "The absorption of a small sphere of it in water has no strong, clear peak between 0.5 and 5 eV, but rises to 160 μm² per μm³ by 5 eV. The sphere's plasmon needs ε₁ near −3.5 and a small ε₂.", "From 0.32 eV to 0.68 eV, ε₁ is negative for one polarisation and positive for another. But to count as hyperbolic it has to be larger in size than ε₂ in both, and no such range is 0.05 eV wide. Within that stretch it comes nearest at 0.50 eV, where ε is −101 + 93i along a, 25 + 122i along b and −33 + 107i along c."]}, "run_times": {"this_property": ["r²SCAN single point with independent-particle optics (14 atoms, 240 k-points, 120-point k-mesh for the optics, 188 bands, k·p interpolation between the k-points): 50 s on 16 vCPUs (AMD EPYC)."]}}